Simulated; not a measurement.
{"formula": "Hf2ON2", "space_group": "P1", "property": "orbital make-up of the electronic states", "method": {"name": "r²SCAN, with Löwdin's projections of the states", "program": "our DFT code", "known_error": "In our tests on 61 crystals, our DFT code and VASP agreed within 0.05 eV on a centre and 1 point on a share nine times in ten, but another choice of orbitals often changes a share by 10 to 60% of itself, and typically moves a centre by 0.1 eV, or by 0.3 for an early metal's d and 0.7 for a metal's p."}, "notes": ["Our DFT code projects the states on free atoms' orbitals, made orthogonal by Löwdin's method, and our own script averages over energy, so counts and shares are approximate.", "A shell's centre is the mean energy of the middle 80% of its filled states, over all its element's atoms, and its marks are the means around their 10% and 90% points. Its count includes its share of the bonds, so a formally empty shell has one too.", "What a shell has below the lowest energy that is counted, as in the 2s bands of N, O and F, is left out, so its count can be short.", "Energies are from the valence-band top, and states are counted down to −12 eV. A shell may have gaps between its marks, so its centre is a mean and needn't be a level. Weight in a distant band can pull a mark far out, and the centre too.", "The shares of the highest filled and the lowest empty state are means over any states that are degenerate with them. Those within 0.3 eV can differ, since a flatter band nearby can outweigh that state.", "The rest of the states lies in shells that aren't named, such as most elements' outer s, or in no orbital, as between the atoms. Most metals' empty p shells aren't projected on, so their neighbours' counts and shares take in part of that weight.", "These states are calculated without spin–orbit coupling, which would split Hf 5d.", "The remaining notes are on the crystal's structure and ground state.", "The gap in r²SCAN is typically 20 to 30% too narrow, by our tests."], "caution": "The crystal's structure or ground state is in some doubt; see the notes after the results.", "values": {"filled_shells": {"Hf 5d": {"electrons_per_atom": 1.9, "centre_eV": -3.42, "lower_mark_eV": -5.4, "upper_mark_eV": -1.3}, "O 2p": {"electrons_per_atom": 5.0, "centre_eV": -4.24, "lower_mark_eV": -5.5, "upper_mark_eV": -1.9}, "N 2p": {"electrons_per_atom": 4.2, "centre_eV": -2.25, "lower_mark_eV": -4.3, "upper_mark_eV": -0.6}}, "shares_within_0.3_eV_of_the_valence_band_top_percent": {"N 2p": 81, "Hf 5d": 9, "O 2p": 6, "the rest": 5}, "shares_within_0.3_eV_of_the_conduction_band_bottom_percent": {"Hf 5d": 89, "N 2p": 6, "O 2p": 2, "the rest": 3}, "shares_of_the_highest_filled_state_percent": {"N 2p": 88, "Hf 5d": 5, "O 2p": 2, "the rest": 4}, "shares_of_the_lowest_empty_state_percent": {"Hf 5d": 91, "N 2p": 5, "O 2p": 2, "the rest": 2}}, "structure": {"cell": {"a": 8.693, "b": 8.696, "c": 8.709, "alpha": 109.6, "beta": 109.27, "gamma": 109.42}, "sites": [["Hf", "1a", 0, 0, 0], ["Hf", "1a", 0.0063, 0.507, 0.5005], ["Hf", "1a", 0.0422, 0.7741, 0.3105], ["Hf", "1a", 0.2166, 0.7402, 0.0307], ["Hf", "1a", 0.2457, 0.5287, 0.2712], ["Hf", "1a", 0.2591, 0.0355, 0.7855], ["Hf", "1a", 0.2998, 0.3186, 0.5341], ["Hf", "1a", 0.4644, 0.2854, 0.2512], ["Hf", "1a", 0.4997, 0.5625, 0.058], ["Hf", "1a", 0.5095, 0.061, 0.5612], ["Hf", "1a", 0.5451, 0.7922, 0.8243], ["Hf", "1a", 0.7182, 0.2462, 0.0296], ["Hf", "1a", 0.7448, 0.0226, 0.2746], ["Hf", "1a", 0.7569, 0.5432, 0.782], ["Hf", "1a", 0.803, 0.8299, 0.5496], ["Hf", "1a", 0.9723, 0.2832, 0.746], ["O", "1a", 0.0313, 0.2581, 0.5185], ["O", "1a", 0.2389, 0.0724, 0.5471], ["O", "1a", 0.2709, 0.9996, 0.0224], ["O", "1a", 0.2834, 0.5749, 0.5563], ["O", "1a", 0.5324, 0.5703, 0.3312], ["O", "1a", 0.7261, 0.2728, 0.3005], ["O", "1a", 0.7728, 0.3066, 0.8329], ["O", "1a", 0.787, 0.7941, 0.2708], ["N", "1a", 0.0195, 0.7623, 0.554], ["N", "1a", 0.0344, 0.0818, 0.7986], ["N", "1a", 0.2169, 0.265, 0.2518], ["N", "1a", 0.2237, 0.4866, 0.0122], ["N", "1a", 0.2989, 0.8057, 0.3202], ["N", "1a", 0.4806, 0.9857, 0.7644], ["N", "1a", 0.4842, 0.813, 0.0503], ["N", "1a", 0.4979, 0.3056, 0.0179], ["N", "1a", 0.5123, 0.5193, 0.8142], ["N", "1a", 0.5303, 0.29, 0.5092], ["N", "1a", 0.7164, 0.0261, 0.5121], ["N", "1a", 0.7397, 0.758, 0.7324], ["N", "1a", 0.8013, 0.0466, 0.0601], ["N", "1a", 0.9804, 0.7739, 0.0561], ["N", "1a", 0.9816, 0.495, 0.2333], ["N", "1a", 0.9936, 0.5401, 0.7462]], "relaxed_in": "r²SCAN", "starting_structure": "a calculated one from the Materials Project"}, "ground_state": {"method": "r²SCAN", "program": "our DFT code", "energy_above_hull_meV_per_atom": 6, "magnetic_order": "none"}, "notes_on_the_results": {"notes": ["The remaining notes are on the crystal's structure and ground state.", "The crystal lies 6 meV per atom above another structure of this formula, one from the Materials Project in space group P1 too but with its atoms arranged differently."]}, "run_times": {"this_property": ["Our DFT code, r²SCAN single point with density of states (40 atoms, 4×4×4 k-mesh, 8×8×8 k-mesh for the density of states): 17 min on 16 vCPUs (Intel Xeon)."]}}